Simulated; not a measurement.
{"formula": "Zr6CrAl2", "space_group": "P-62m", "property": "magnetic ground state among collinear orders", "method": {"name": "r²SCAN", "program": "dft", "known_error": "On metals of V to Ni other than oxides and halides in our tests, it told rightly whether a magnet has a net moment or is an antiferromagnet in 82 of 96, made strong magnets' net moments 14% too large on average, and gave moments to 13 of 22 that have no magnetic order. Its competing phases and elements may have used any of our builds. Put on one zero, their energies agreed within 0.13 meV per atom in nine of ten, but about one magnetic run in fifty ended in another state."}, "notes": ["The moments are spins alone, and a site's is that within a sphere whose radius is about 0.4 of its atom's shortest bond.", "A label such as Zr1 counts that element's sites, in the structure's order.", "r²SCAN puts the magnetic metals Cr, Fe and Co too low in energy beside many of their compounds, so one that has been made can seem unstable, most of all where that element is among its competing phases.", "Plain r²SCAN's moments in the antiferromagnetic metals that we tested were about right where the measured ones are large, but 1 to 2 μB too high where those are about 2 μB or less. Plain r²SCAN also gives moments, small or large, to many metals that have no magnetic order."], "caution": "Some of these results are doubtful; see the notes after them.", "values": {"magnetic_order": "antiferromagnetic", "kind_of_order_is_decided_in_this_method": true, "net_moment_μB_per_formula_unit": 0.0, "site_moments_μB": {"Zr1": [0.46, -0.46, 0.34, -0.34], "Cr": [2.73, -2.73]}, "list_of_orders_from_another_structure_or_filling": [{"order": "the ground state's order (spins opposed in all of the Cr–Cr pairs at 3.42 Å and 2/3 at 7.98 Å)", "energy_meV_per_magnetic_atom": -209}, {"order": "spins opposed in all of the Cr–Cr pairs at 3.42 Å and none at 7.98 Å", "energy_meV_per_magnetic_atom": -131}, {"order": "spins opposed in half of the Cr–Cr pairs at 3.42 Å and 2/3 at 7.98 Å", "energy_meV_per_magnetic_atom": -83}, {"order": "spins opposed in none of the Cr–Cr pairs at 3.42 Å and 2/3 at 7.98 Å", "energy_meV_per_magnetic_atom": -10.2}, {"order": "parallel spins", "energy_meV_per_magnetic_atom": 0}]}, "structure": {"cell": {"a": 7.978, "c": 3.423}, "sites": [["Zr", "3f", 0.3921, 0, 0], ["Zr", "3g", 0.7374, 0, 0.5], ["Cr", "1a", 0, 0, 0], ["Al", "2d", "1/3", "2/3", 0.5]], "relaxed_in": "r²SCAN", "starting_structure": "a calculated one from the Alexandria database"}, "ground_state": {"method": "r²SCAN", "program": "dft", "energy_above_hull_meV_per_atom": 80}, "notes_on_the_results": {"notes": ["By their coarse meshes of k-points, the list's energies can be several meV off.", "The runs in the list of orders had another structure, spin state or filling of the orbitals than the ground state, so their energies don't measure the coupling of its spins.", "Spins are opposed in all of the Cr–Cr pairs at 3.42 Å. The spins form alternating (101) layers, 3.1 Å apart.", "This is the lowest state found from 18 collinear starts. The list's distances and energies, per Cr, are from rougher runs with fewer k-points, on one structure close to the final one. With the two compared states relaxed and with the full k-points, this state lies 161 meV per Cr below parallel spins.", "Parallel spins gain 20 meV per Cr when they are relaxed from the opposed order's symmetrised structure and larger moments. That shifts atoms by up to 0.09 Å, and the gain includes any tilts or other moves that come with it. The comparison of the orders is with that state."]}}